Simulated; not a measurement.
{"material": "amorphous Sb₃₂Ge₂₅Ga₁₃S₃₀", "nominal_atomic_percent": {"Ga": 13.0, "Ge": 25.0, "S": 30.0, "Sb": 32.0}, "how_its_cells_were_made": "A learned potential (a NEP) cooled 6 melts of about 100 atoms (starting temperature 1200 K) at 0.7 K/ps, under 0.3 GPa, and another, PET-MAD, annealed them. VASP, in r²SCAN+rVV10 without spin, then relaxed each glass's atoms and volume at 0 K. The melts were cooled under a load, which was chosen to bring six trial glasses near their measured densities. So fast a quench leaves more disorder than a real glass has, and the composition may really crystallise or unmix.", "cell": "Number 1 of 6. One cell's values scatter about the glass's.", "atoms_in_the_cell": {"Ga": 13, "Ge": 24, "S": 29, "Sb": 31}, "structure": {"method": "A learned potential's quench, last relaxed in r²SCAN+rVV10 by our DFT code.", "cubic_cell_side_angstrom": 13.638, "positions_angstrom": {"Ga": [[3.32, 9.24, 9.51], [6.04, 9.13, 7.37], [11.61, 6.41, 10.97], [2.76, 9.73, 2.33], [0.84, 6.46, 3.23], [7.04, 8.94, 1.89], [7.64, 5.78, 0.38], [6.59, 8.61, 11.48], [13.02, 8.58, 0.48], [4.41, 4.28, 6.98], [2.56, 8.37, 12.36], [9.81, 8.57, 13.09], [6.1, 6.06, 4.28]], "Ge": [[11.74, 5.55, 0.99], [0.26, 11.07, 7.36], [2.86, 7.63, 5.58], [6.74, 6.22, 11.8], [11.1, 3.11, 7.79], [0.04, 0.95, 3.6], [3.35, 12.71, 4.29], [5.01, 3.24, 11.94], [2.6, 11.11, 8.11], [7.39, 9.67, 9.41], [9.05, 7.91, 4.93], [7.69, 3.79, 7.02], [5.39, 12.34, 2.85], [4.73, 1.71, 10.01], [4.18, 12.39, 6.69], [7.5, 4.14, 4.65], [7.48, 1.94, 3.6], [10.69, 1.53, 9.63], [5.26, 0.95, 7.56], [13.14, 4.22, 8.41], [2.51, 2.69, 9.47], [4.48, 5.48, 10.98], [12.64, 1.28, 11.15], [2.21, 12.93, 9.65]], "S": [[11.4, 10.04, 0.11], [4.41, 9.52, 11.64], [1.15, 4.48, 2.22], [5.0, 10.31, 1.87], [12.58, 7.45, 2.48], [0.71, 6.32, 5.56], [10.65, 4.43, 11.64], [2.41, 1.0, 3.31], [5.53, 10.75, 5.84], [7.72, 9.61, 13.41], [12.61, 6.39, 8.91], [13.02, 6.65, 12.86], [7.02, 7.49, 5.9], [2.9, 6.13, 12.73], [1.37, 8.51, 10.46], [1.8, 11.14, 3.79], [6.12, 4.66, 8.36], [1.5, 9.65, 0.35], [4.0, 5.59, 5.1], [6.18, 6.83, 2.04], [10.0, 7.99, 10.91], [8.6, 9.56, 3.39], [4.5, 7.76, 8.28], [2.69, 4.68, 8.37], [5.53, 13.6, 0.98], [4.5, 2.31, 5.91], [9.63, 6.8, 0.95], [2.84, 7.6, 3.04], [1.79, 0.97, 8.15]], "Sb": [[4.33, 13.06, 11.28], [10.66, 12.55, 8.82], [3.36, 4.74, 1.18], [7.22, 3.12, 13.62], [2.65, 2.51, 13.11], [13.07, 13.57, 6.04], [13.04, 13.31, 1.3], [7.57, 12.96, 4.3], [9.1, 0.81, 13.49], [10.77, 1.74, 5.54], [12.64, 10.65, 9.72], [0.93, 3.87, 6.12], [5.44, 2.22, 1.99], [2.32, 13.64, 0.9], [11.54, 11.58, 4.61], [9.88, 5.35, 4.38], [9.72, 12.64, 2.34], [6.23, 12.1, 9.35], [7.91, 1.18, 7.48], [0.27, 12.61, 11.41], [8.1, 1.84, 10.36], [11.86, 1.95, 13.61], [12.94, 9.21, 5.75], [10.48, 8.73, 7.15], [9.74, 5.36, 7.43], [8.56, 4.79, 10.34], [9.42, 11.37, 6.56], [9.84, 1.92, 2.49], [12.62, 3.38, 3.99], [8.72, 11.6, 10.66], [0.42, 3.52, 10.84]]}}, "density": {"method": "The volume that VASP's r²SCAN+rVV10 gave after the learned potential's quench.", "known_error": "It was about 4% under the measured density in 32 chalcogenide glasses and films.", "g_per_cm3": 4.81}, "thermal_conductivity": {"method": "Calculated by the harmonic theory of Allen and Feldman, in r²SCAN+rVV10 without spin, by our plane-wave PAW DFT code. That relaxed the cell's atoms again at its volume, to 0.003 eV/Å, and found its force constants by perturbation theory, at 420 eV and Γ. They were interpolated to 4×4×4 wavevectors. The long-ranged forces of the Born charges are left out in this cell, where the filled and empty levels at that k-point, which may be a defect's, lie within 0.5 eV, and the levels there are smeared by 0.05 eV. A mode's diffusivity sums its couplings to the others by the heat flux, and we gave that sum's delta function a Gaussian's standard deviation of 0.49 meV, which is four spacings of the lower half of the modes. The modes have Bose–Einstein statistics, and the structure is frozen at every temperature. Anharmonicity, the long free paths of sound waves, any electrons' heat and a film's interfaces are left out.", "known_error": "It usually reads low, and it failed its check on changes. For about 35 chalcogenide glasses and films at room temperature, it gave a median of about 0.75 of the measured value, and 0.6 to 1.15 for eight in ten. Most bulk selenides read about 0.7, as did Ge₂Sb₂Te₅, the best-measured film, while one laboratory's films and two Te-rich glasses mostly read high. It followed the changes among bulk Ge–Ga–Se glasses, but among like tellurides it did worse than assuming none. Other temperatures are unchecked, and many such glasses soften or crystallise below 600 K.", "at_300_k_w_per_m_k": 0.183, "along_x_y_and_z_at_300_k_w_per_m_k": [0.2, 0.164, 0.185], "by_temperature_w_per_m_k": {"100 K": 0.159, "150 K": 0.172, "200 K": 0.178, "250 K": 0.181, "300 K": 0.183, "400 K": 0.185, "500 K": 0.185, "600 K": 0.186}}, "run_times": ["r²SCAN+rVV10 relaxation, perturbation theory and Allen–Feldman sums in our DFT code (97 atoms): 2,309 s on 16 vCPUs (AMD EPYC)."]}